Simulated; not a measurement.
{"formula": "GdRu4B4", "space_group": "I4_1/acd", "property": "magnetic ground state among collinear orders", "method": {"name": "r²SCAN", "program": "dft", "known_error": "On compounds whose moments are Gd's in our tests, it told rightly whether a magnet has a net moment or is an antiferromagnet in 74 of 88, and gave a net moment to 14 of the 68 antiferromagnets. Its competing phases and elements may have used any of our builds. Put on one zero, their energies agreed within 0.13 meV per atom in nine of ten, but about one magnetic run in fifty ended in another state."}, "notes": ["The moments are spins alone, and a site's is that within a sphere whose radius is about 0.4 of its atom's shortest bond.", "r²SCAN can choose the wrong magnetic order in a metal."], "caution": "Some of these results are doubtful; see the notes after them.", "structure": {"origin_choice": 2, "cell": {"a": 7.464, "c": 15.02}, "sites": [["Gd", "8b", 0, 0.25, 0.125], ["Ru", "32g", 0.1153, 0.1027, 0.4366], ["B", "32g", 0.1419, 0.0831, 0.2936]], "relaxed_in": "r²SCAN", "starting_structure": "a calculated one from the Open Quantum Materials Database"}, "values": {"magnetic_order": "antiferromagnetic", "kind_of_order_is_decided_in_this_method": false, "net_moment_μB_per_formula_unit": 0.0, "site_moments_μB": {"Gd": [7.01, -7.01]}, "list_of_orders": [{"order": "the ground state's order (spins opposed in all of the Gd–Gd pairs at 5.28 Å, half at 5.29 Å and none at 7.46 Å)", "energy_meV_per_magnetic_atom": -2.6}, {"order": "spins opposed in half of the Gd–Gd pairs at 5.28 Å, half at 5.29 Å and all at 7.46 Å", "energy_meV_per_magnetic_atom": -1.1}, {"order": "spins opposed in half of the Gd–Gd pairs at 5.28 Å, half at 5.29 Å and none at 7.46 Å", "energy_meV_per_magnetic_atom": -0.9}, {"order": "spins opposed in none of the Gd–Gd pairs at 5.28 Å, all at 5.29 Å and none at 7.46 Å", "energy_meV_per_magnetic_atom": -0.9}, {"order": "parallel spins", "energy_meV_per_magnetic_atom": 0}]}, "ground_state": {"method": "r²SCAN", "program": "dft", "energy_above_hull_meV_per_atom": 0}, "notes_on_the_results": {"notes": ["By their coarse meshes of k-points, the list's energies can be several meV off.", "The magnetic order is undecided, since the lowest states are too close to rank with confidence. One of them has a net moment of 3.5 μB per formula unit, and the values are for another. Spins are opposed in all of the Gd–Gd pairs at 5.28 Å and in half at 5.29 Å. The spins form (101) layers 1.7 Å apart, two up and two down.", "This is the lowest state found from eight collinear starts. The list's distances and energies, per Gd, are from rougher runs with fewer k-points, on the structure relaxed from parallel spins. With the full k-points, and relaxed only where that promised a gain, this state lies 2.5 meV per Gd below parallel spins. Relaxing this order promised next to no gain, so its structure is the one to which the parallel start relaxed. The list leaves out further states, from −0.4 up."]}}